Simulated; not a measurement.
{"formula": "SrAgTaS4", "space_group": "P2_1/m", "property": "band gap under pressure", "method": {"name": "r²SCAN+rVV10, from cells of slightly less and more volume with the shape and atoms relaxed, at 0 K", "program": "dft", "known_error": "In our tests of r²SCAN on nine mostly stiff crystals without moments, the gap's dE/d ln V was on average 1.0 eV from the measured one and its dE/dP 7 meV per GPa, though a soft crystal's error per GPa can be many times that."}, "notes": ["The slopes leave out spin–orbit coupling, which can change them.", "The remaining notes are on the crystal's structure and ground state.", "r²SCAN+rVV10 puts Cu's and Ag's filled d levels too high, so such a compound's gap is typically 0.6 to 1.1 eV too narrow, and can close."], "caution": "Some of these results are doubtful; see the notes after them.", "values": {"gap_slope_with_pressure_meV_per_GPa": null, "gap_slope_with_log_volume_eV": null, "least_direct_gap_slope_with_log_volume_eV": 2.48, "hydrostatic_bulk_modulus_GPa": 27.7}, "structure": {"cell": {"a": 6.23, "b": 7.042, "c": 7.95, "beta": 104.18}, "sites": [["Ag", "2e", 0.2306, 0.25, 0.3979], ["Sr", "2e", 0.2721, 0.25, 0.9317], ["Ta", "2e", 0.7242, 0.25, 0.3173], ["S", "2e", 0.8953, 0.25, 0.0951], ["S", "2e", 0.9538, 0.25, 0.5877], ["S", "4f", 0.4836, 0.0012, 0.2637]], "relaxed_in": "r²SCAN+rVV10", "starting_structure": "a calculated one from the Alexandria database"}, "ground_state": {"method": "r²SCAN+rVV10", "program": "dft", "energy_above_hull_meV_per_atom": 74, "band_gap_eV": 2.24, "band_gap_with_spin_orbit_eV": 2.22, "magnetic_order": "none"}, "notes_on_the_results": {"notes": ["With 2% less and more volume (steps of 0.02 in ln V), and the shape and atoms relaxed, the pressure changes by +0.61 and −0.50 GPa, which is a bulk modulus of 27.7 GPa. Each 1% of volume changes a by 0.05%, b by 0.80% and c by 0.10%, and the angles too.", "The r²SCAN+rVV10 gap changes by −18 meV when squeezed and by +27 meV when stretched. Those make no single slope. The squeezed side alone gives a dE/d ln V of 0.92 eV and the stretched side 1.33, and neither counts as a result.", "The least direct gap changes by −48 meV when squeezed and by +52 meV when stretched, so its dE/d ln V is 2.48 eV and its dE/dP is −89.6 meV per GPa.", "Its elastic constants didn't settle whether the structure is mechanically stable, and these results are for it with its symmetry kept.", "The remaining notes are on the crystal's structure and ground state.", "The crystal's relaxation moved far from the starting structure."]}, "run_times": {"this_property": ["r²SCAN+rVV10 relaxation in a fixed cell, 9 runs (14 atoms, 120 k-points): from 9 s (1 step) to 26 s (6 steps) on 16 vCPUs (AMD EPYC), summing to 2.8 min.", "r²SCAN+rVV10 single point with band energies, 3 runs (14 atoms, 30 k-points): from 6 s (bands at 52 k-points) to 8 s (bands at 53 k-points) on 16 vCPUs (AMD EPYC), summing to 21 s.", "Together these used 50 vCPU-minutes."]}}